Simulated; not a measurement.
{"formula": "C12H8B2Br2O2", "space_group": "P2_1/c", "property": "band gap", "method": {"name": "HSE06, without phonons or spin–orbit coupling, but for the values that name the coupling", "program": "dft", "known_error": ""}, "notes": ["Coordinates of k are in the reciprocal axes of the conventional cell."], "structure": {"cell": {"a": 8.937, "b": 3.848, "c": 17.956, "beta": 112.75}, "sites": [["C", "4e", 0.0578, 0.1716, 0.4138], ["C", "4e", 0.1004, 0.0908, 0.3492], ["C", "4e", 0.1708, 0.1712, 0.9817], ["C", "4e", 0.2561, 0.1657, 0.3548], ["C", "4e", 0.3274, 0.094, 0.9869], ["C", "4e", 0.3751, 0.1801, 0.9224], ["H", "4e", 0.0134, 0.5304, 0.7955], ["H", "4e", 0.064, 0.6143, 0.0902], ["H", "4e", 0.1383, 0.1054, 0.0322], ["H", "4e", 0.4501, 0.6823, 0.164], ["B", "4e", 0.4444, 0.5991, 0.5646], ["O", "4e", 0.3755, 0.6949, 0.6171], ["Br", "4e", 0.2951, 0.0421, 0.2598]], "relaxed_in": "r²SCAN+rVV10", "starting_structure": "a measured one from the Crystallography Open Database"}, "values": {"band_gap_eV": 3.46, "gap_type": "indirect", "valence_top_at": "Γ", "conduction_bottom_at": "zone-boundary point k = (0.5, 0.5, −0.5)", "least_direct_gap_eV": 3.94, "least_direct_gap_at": "zone-boundary point k = (0.5, 0.5, −0.5)", "band_gap_with_spin_orbit_eV": 3.45}, "ground_state": {"method": "r²SCAN+rVV10", "program": "dft", "energy_above_hull_meV_per_atom": 257, "band_gap_eV": 2.75, "magnetic_order": "none"}, "notes_on_the_results": {"notes": ["The gap with spin–orbit coupling is HSE06's, less the 0.01 eV that the coupling takes from the gap in r²SCAN on this structure."]}, "run_times": {"this_property": ["HSE06 single point with band energies (52 atoms, 18 k-points, bands at 7 k-points): 31 s on 32 vCPUs (AMD EPYC).", "r²SCAN single point (52 atoms, 16 k-points): 17 s on 4 vCPUs (AMD EPYC).", "r²SCAN single point (52 atoms, 80 k-points): 15 s on 16 vCPUs (AMD EPYC).", "r²SCAN single point with band energies, 3 runs (52 atoms, 16 k-points): from 9 s (bands at 15 k-points) to 20 s (bands at 49 k-points) on 16 vCPUs (AMD EPYC), summing to 43 s.", "r²SCAN+SOC single point with band energies (52 atoms, 16 k-points, with a search for the band edges over many further k-points): 20 s on 16 vCPUs (AMD EPYC).", "Together these used 38 vCPU-minutes.", "Of these, the runs added for a study of the band edges with spin–orbit coupling (methods run: r²SCAN, r²SCAN+SOC) used 22 vCPU-minutes.", "A calculation may also rest on runs that weren't added for it."]}}